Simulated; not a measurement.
{"formula": "C18H17FN2O", "space_group": "P-1", "property": "refractive index and optical absorption", "method": {"name": "r²SCAN+rVV10 by independent particles, moved to HSE06's gap, without excitons, local fields, phonons or spin–orbit coupling", "program": "dft", "known_error": "In our tests on three crystals of molecules or rare-gas atoms the refractive index was 6 to 9% too high, partly because their relaxed cells are denser than the measured ones."}, "notes": ["Local fields, which are strong in a molecule or a molecular ion, would lower the index most along its bonds, and can halve the birefringence, though they hardly changed a carbonate's.", "The onsets rest on HSE06's gap, which is too narrow in such crystals, and leave out excitons, which lower a real edge and so take back much of that error, or reverse it. In our two tests, that gap lay 0.3 and 0.4 eV above the measured edge of absorption.", "Coordinates of k are in the reciprocal axes of the conventional cell.", "The remaining notes are on the crystal's structure and ground state.", "In a crystal of molecules, the gap in r²SCAN+rVV10 was typically 35 to 45% narrower than by G₀W₀ in our tests."], "caution": "The crystal's structure or ground state is in some doubt; see the notes after the results.", "values": {"refractive_index_at_long_wavelengths": 1.79, "electronic_permittivity": 3.21, "refractive_index_at_589_nm": 1.86, "refractive_index_at_589_nm_by_polarisation": {"at 31° from a": 1.63, "at 23° from b": 1.92, "at 48° from c": 2.0}, "birefringence_at_long_wavelengths": 0.294, "birefringence_at_589_nm": 0.361, "abbe_number": 15, "onset_of_direct_absorption_at_1_per_μm_eV": 3.61, "onset_above_band_gap_eV": 0.12, "onset_of_direct_absorption_at_10_per_μm_eV": 3.73, "direct_absorption_at_589_nm_per_μm": 0, "efficiency_of_an_ideal_solar_cell_0.5_μm_thick_by_direct_absorption_percent": 0.9}, "structure": {"cell": {"a": 7.626, "b": 9.31, "c": 10.615, "alpha": 107.17, "beta": 87.83, "gamma": 91.67}, "sites": [["C", "2i", 0.0537, 0.1888, 0.1633], ["C", "2i", 0.0571, 0.097, 0.2458], ["C", "2i", 0.1451, 0.7613, 0.2054], ["C", "2i", 0.1998, 0.2789, 0.1517], ["C", "2i", 0.217, 0.3054, 0.61], ["C", "2i", 0.209, 0.0941, 0.3137], ["C", "2i", 0.1903, 0.8394, 0.3436], ["C", "2i", 0.2303, 0.4371, 0.7138], ["C", "2i", 0.2372, 0.8915, 0.8955], ["C", "2i", 0.2305, 0.784, 0.4452], ["C", "2i", 0.228, 0.6256, 0.4485], ["C", "2i", 0.2657, 0.0252, 0.5209], ["C", "2i", 0.29, 0.1719, 0.6177], ["C", "2i", 0.3176, 0.4339, 0.8247], ["C", "2i", 0.3486, 0.2749, 0.2216], ["C", "2i", 0.3561, 0.1817, 0.3025], ["C", "2i", 0.3802, 0.1752, 0.7313], ["C", "2i", 0.3947, 0.3056, 0.8354], ["H", "2i", 0.0564, 0.9688, 0.7393], ["H", "2i", 0.0077, 0.7738, 0.1851], ["H", "2i", 0.1446, 0.3063, 0.5246], ["H", "2i", 0.1706, 0.5403, 0.7112], ["H", "2i", 0.1692, 0.6416, 0.1839], ["H", "2i", 0.1936, 0.3498, 0.0874], ["H", "2i", 0.1379, 0.6116, 0.527], ["H", "2i", 0.2085, 1.0115, 0.9311], ["H", "2i", 0.186, 0.5479, 0.3557], ["H", "2i", 0.2246, 0.8031, 0.1356], ["H", "2i", 0.2842, 0.8629, 0.7927], ["H", "2i", 0.3364, 0.8655, 0.9561], ["H", "2i", 0.358, 0.5918, 0.4686], ["H", "2i", 0.4614, 0.3452, 0.2128], ["H", "2i", 0.4382, 0.0727, 0.7371], ["H", "2i", 0.4729, 0.1764, 0.3561], ["H", "2i", 0.464, 0.309, 0.9233], ["O", "2i", 0.0859, 0.8029, 0.909], ["N", "2i", 0.2135, 0.9946, 0.3927], ["N", "2i", 0.2761, 0.899, 0.5534], ["F", "2i", 0.3278, 0.5609, 0.9274]], "relaxed_in": "r²SCAN+rVV10", "starting_structure": "a measured one from the Crystallography Open Database"}, "ground_state": {"method": "r²SCAN+rVV10", "program": "dft", "energy_above_hull_meV_per_atom": 213, "magnetic_order": "none"}, "notes_on_the_results": {"notes": ["Every transition is moved up by 0.70 eV, which makes the least direct gap 3.50 eV, as in HSE06. That is also its band gap.", "The transition across r²SCAN+rVV10's least direct gap, at the zone-boundary point k = (0, 0, 0.5), is forbidden or nearly so: its Kane energy 2|p|²/m is under 0.01 eV. The first transition at that point whose mean Kane energy is 1 eV or more lies 0.43 eV higher.", "Some polarisation reaches 1 per μm at 3.56 eV, and at 4.07 eV all of them do, a spread of 0.51 eV. The first polarisation lies at 54° from b and the last at 48° from c, 67° apart.", "Up to 10 eV, the mean ε₂, smoothed by 0.1 eV, has 5 peaks, of which the lowest in energy and the most prominent are 3.6 at 3.9 eV, 1.8 at 4.5 eV, 3.8 at 5.6 eV and 3.6 at 6.2 eV.", "The remaining notes are on the crystal's structure and ground state.", "Its volume ends 8% smaller and its cell's a ends 6% shorter than in the measured structure from which it began. The calculation leaves out thermal and zero-point expansion."]}, "run_times": {"this_property": ["HSE06 single point with band energies (78 atoms, 12 k-points, bands at 6 k-points): 34 s on 32 vCPUs (Intel Xeon).", "r²SCAN+rVV10 single point with independent-particle optics (78 atoms, 24 k-points, 292 bands, k·p interpolation between the k-points): 1.8 min on 16 vCPUs (Intel Xeon).", "r²SCAN+rVV10 single point with independent-particle optics (78 atoms, 24 k-points, 1 k-point for the optics, 107 empty bands): 66 s on 16 vCPUs (Intel Xeon).", "Together these used 65 vCPU-minutes."]}}